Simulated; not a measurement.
{"material": "amorphous SiO₂/largely crystalline HfO₂ with an oxide layer of 50% Dy and 50% P", "family": "dipole layers between amorphous silica and largely crystalline hafnia", "design": {"dopant": "Dy", "codopant": "P", "share": 50}, "added_cations_1e14_per_cm2": {"Dy": 3.63, "P": 3.63}, "method": "Learned potentials made this structure. NEP89 quenched the two films, and PET-MAD relaxed them, and then, with every mass set to 25 u, melted the middle of the stack at 5000 K, held it at 3200 K for 4.5 ps, cooled it to 1400 K in 9 ps and then to 100 K, and relaxed it. r²SCAN in our DFT code at 500 eV (PAW, Γ point, dipole correction) then relaxed it for up to 12 steps, towards 0.12 eV/Å. Atoms tagged 0 stayed where the potentials put them, and those tagged 2 moved as one body. The undoped stacks' and crystalline oxides' values were calculated beforehand in our DFT code, with the same PAW files. A threshold shift is the vacuum step of a blank, which is the same stack with a layer of HfO₂, less this stack's. The learned potential is poor for open 4f shells, so it melted Y in place of Dy, and only the DFT relaxation tells the two apart. There Dy is trivalent, with its 4f electrons held in the core, so their levels are left out of the gap. In trials with P alone, no chain of bonds joined the silica to the hafnia in 3 of 16 cells. The shift of such a cell is that of two separate faces with the oxide between them, and not of a bonded gate stack.", "check_against_measurements": "This method missed its check: for six elements, differences between mean shifts were 0.32 V off, where 0.25 was allowed and predicting no change gives 0.44. That supports a large change's direction, and not its size. The other quantities are unchecked. Measured with Dy alone, in other stacks: about −0.25 V from a 1 nm cap, of which an unknown share reached the interface (Van Elshocht et al., Journal of Vacuum Science and Technology B 27, 209, 2009). No measured shift was compared for P.", "limits": "There is no silicon channel, gate metal or fixed charge, and the layer was put at the interface by hand. The potentials have no explicit long-range electrostatics. PET-MAD's energies favour large dipoles more than r²SCAN's do, so it probably exaggerates differences between layers. The slab's free faces can set its gap. The melt's height is fixed by an assumed volume for each oxide, which the added thickness mostly repeats.", "note": "This is one small glass. Its step scatters from glass to glass by 0.6 to 1.2 V, depending on the layer, so only the mean of many is a prediction. A state's shares are as our DFT code divides it among the atoms, and another division would give other shares.", "caution": "Some of these results are doubtful; see the notes after them.", "zero_of_the_shifts": "The blank only adds HfO₂ to HfO₂, which should shift nothing, yet its vacuum step lies 0.26 ± 0.05 V from that of the stack with no layer, for an unknown cause. So the zero of these shifts is unsure by about that much, and those from the blank were mostly more negative than the measured ones. This layer's mean shift is negative from the blank and positive from the stack with no layer, so the calculation doesn't show which way it moves a threshold.", "threshold_shift_of_all_cells_V": {"mean": -0.204, "standard_error": 0.08, "cells": 128, "mean_from_the_stack_with_no_layer": 0.061}, "r2SCAN": {"vacuum_step_hafnia_less_silica_eV": -3.009, "slab_gap_eV": 3.321, "highest_filled_state_shares": {"O": 0.95, "Si": 0.03, "Hf": 0.0, "P": 0.0, "Dy": 0.02}, "lowest_empty_state_shares": {"O": 0.39, "Si": 0.0, "Hf": 0.6, "P": 0.0, "Dy": 0.0}, "threshold_shift_V": 1.151, "largest_force_left_eV_per_angstrom": 0.104, "dopants": {"Dy": {"effective_coordination_number": 4.85, "oxygen_bond_angstrom": 2.236, "share_of_its_oxygens_on_Si": 0.15, "share_of_its_oxygens_on_Hf": 0.5}, "P": {"effective_coordination_number": 3.94, "oxygen_bond_angstrom": 1.543, "share_of_its_oxygens_on_Si": 0.19, "share_of_its_oxygens_on_Hf": 0.38}}, "Si_O_Si_bridges": 45, "oxygens_on_one_Si": 6, "O_O_bonds": 0}, "structure_from_the_learned_potentials": {"cell_angstrom": [10.5, 10.5, 30.0], "elements": "O O Si O Si O O O O O Si Si O O O O O O O Si O O Si O O O O O Si O O O O Si O Si O Si O O Si O O O Si O O O Si O Si Si Si Si Si O O O O O O O O O Si Si Si Si O Si O Si Hf O O O Hf Hf O O O O O O Hf Hf O O O O O O O O O O O O O O O Hf Hf O O Hf Hf O O Hf Hf O O O Hf O O Hf Hf Hf O Hf O O O O O Hf O O Hf Hf O Hf O O O O Hf Hf O O Hf Hf P O O P O O P O O O Dy O O O O O Dy O O Dy P Dy O O", "tags": "000100110111100000111011001101010000010101100100101111111100111110000000112212212121222121111221222222112111122221221122112121122211211112121112111111111111111111111111", "positions_angstrom": [[3.497, 2.172, 6.369], [4.709, 10.22, 8.696], [0.591, 2.062, 8.731], [7.406, 2.567, 9.268], [2.102, 1.363, 6.379], [1.678, 7.81, 5.272], [0.787, 1.805, 10.305], [3.509, 3.744, 11.85], [9.574, 1.588, 8.388], [8.587, 0.656, 10.685], [7.061, 4.033, 9.811], [9.607, 5.015, 11.544], [5.857, 4.1, 10.894], [1.025, 2.388, 5.714], [9.637, 4.157, 6.462], [4.038, 8.484, 5.924], [7.383, 0.137, 8.338], [5.687, 0.768, 6.529], [5.287, 8.152, 10.521], [4.611, 4.868, 11.58], [10.058, 6.295, 10.597], [10.448, 8.305, 9.004], [4.768, 1.019, 9.708], [8.364, 4.492, 10.612], [1.365, 6.654, 7.652], [8.922, 6.267, 8.083], [7.942, 7.832, 9.902], [2.451, 7.951, 9.905], [2.509, 8.99, 6.03], [7.171, 9.35, 11.942], [2.26, 10.498, 5.504], [3.631, 1.301, 10.803], [4.19, 7.248, 8.3], [8.236, 1.189, 9.206], [9.948, 6.637, 5.737], [6.011, 10.142, 7.671], [7.526, 5.428, 6.042], [3.987, 7.378, 9.879], [5.747, 3.474, 6.444], [6.435, 8.805, 16.221], [4.978, 2.168, 6.984], [9.263, 5.359, 13.054], [0.263, 3.86, 11.624], [4.911, 2.234, 8.627], [9.001, 5.64, 6.591], [6.961, 6.792, 12.086], [5.216, 6.1, 6.404], [1.629, 1.094, 7.928], [0.564, 2.275, 11.854], [0.963, 3.523, 8.091], [6.188, 6.489, 13.488], [9.343, 7.142, 9.404], [6.043, 1.452, 14.003], [3.491, 2.178, 12.174], [6.834, 8.027, 11.064], [3.955, 5.939, 10.584], [4.956, 5.546, 13.018], [1.987, 1.882, 12.638], [6.573, 4.87, 8.497], [2.074, 9.091, 7.582], [7.224, 1.355, 12.915], [6.033, 0.813, 10.681], [10.095, 1.526, 12.882], [4.629, 1.89, 13.339], [7.286, 0.413, 11.605], [6.244, 4.941, 6.89], [4.938, 7.596, 6.932], [1.471, 7.997, 8.577], [6.199, 8.6, 7.204], [1.042, 6.544, 6.053], [1.518, 5.007, 5.769], [0.704, 3.779, 6.489], [9.776, 8.982, 20.536], [8.498, 6.84, 17.055], [6.214, 6.437, 22.913], [9.714, 3.914, 22.723], [6.049, 3.746, 20.639], [7.964, 5.322, 23.205], [7.96, 9.201, 24.659], [7.979, 10.09, 21.037], [6.214, 3.913, 22.722], [7.916, 2.46, 20.849], [2.713, 6.436, 22.915], [9.134, 9.842, 18.822], [4.463, 5.323, 23.205], [0.962, 0.074, 23.191], [7.967, 6.762, 24.726], [9.75, 1.956, 19.206], [9.713, 1.194, 22.905], [5.862, 10.413, 14.49], [9.469, 7.176, 19.772], [4.138, 1.008, 17.203], [4.457, 4.979, 21.195], [4.461, 9.202, 24.663], [4.464, 6.761, 24.728], [9.881, 4.732, 18.944], [6.211, 9.165, 22.71], [4.462, 3.948, 24.674], [9.714, 6.439, 22.903], [4.461, 1.506, 24.72], [9.714, 9.168, 22.708], [6.214, 7.912, 24.296], [6.115, 8.921, 20.541], [2.815, 10.216, 19.159], [2.713, 9.163, 22.709], [7.965, 8.647, 17.489], [9.67, 3.55, 20.599], [4.369, 2.503, 20.825], [6.18, 10.295, 19.035], [0.962, 5.322, 23.204], [9.714, 7.91, 24.29], [0.964, 3.948, 24.676], [0.963, 1.506, 24.722], [1.252, 7.902, 20.343], [2.713, 7.911, 24.296], [2.712, 1.189, 22.904], [7.038, 7.8, 19.157], [2.883, 2.493, 16.854], [9.713, 2.655, 24.303], [6.213, 2.655, 24.302], [1.345, 0.998, 17.315], [1.101, 1.2, 19.346], [7.962, 3.948, 24.678], [2.781, 5.317, 19.079], [2.712, 3.912, 22.72], [4.54, 10.362, 21.048], [3.802, 4.324, 17.073], [4.462, 0.073, 23.19], [0.958, 6.761, 24.726], [6.213, 1.189, 22.907], [7.867, 1.11, 19.312], [2.79, 3.852, 20.639], [7.963, 1.506, 24.724], [2.911, 8.92, 20.696], [0.823, 10.362, 20.932], [2.728, 2.488, 18.965], [0.971, 5.189, 21.012], [0.962, 9.201, 24.662], [0.688, 6.26, 19.306], [7.963, 0.076, 23.19], [0.041, 7.085, 15.193], [7.812, 4.98, 20.877], [4.565, 1.131, 19.285], [2.713, 2.655, 24.3], [7.826, 2.622, 16.243], [9.452, 9.187, 16.161], [1.876, 2.554, 15.245], [0.254, 8.347, 15.985], [0.929, 8.0, 17.386], [5.42, 5.065, 18.843], [5.476, 9.033, 15.063], [1.05, 2.657, 20.821], [9.112, 2.685, 15.399], [4.465, 7.813, 20.496], [7.765, 5.706, 18.693], [4.068, 6.859, 17.57], [1.206, 9.41, 15.339], [4.041, 9.053, 15.459], [5.637, 8.0, 13.939], [7.004, 5.913, 14.691], [0.307, 1.21, 14.879], [6.572, 2.386, 15.246], [7.686, 3.996, 16.899], [8.981, 5.436, 15.126], [4.084, 5.467, 18.09], [2.715, 9.555, 17.02], [7.855, 1.42, 17.196], [6.176, 2.368, 19.078]]}, "structure_after_r2SCAN": {"cell_angstrom": [10.5, 10.5, 30.0], "elements": "O O Si O Si O O O O O Si Si O O O O O O O Si O O Si O O O O O Si O O O O Si O Si O Si O O Si O O O Si O O O Si O Si Si Si Si Si O O O O O O O O O Si Si Si Si O Si O Si Hf O O O Hf Hf O O O O O O Hf Hf O O O O O O O O O O O O O O O Hf Hf O O Hf Hf O O Hf Hf O O O Hf O O Hf Hf Hf O Hf O O O O O Hf O O Hf Hf O Hf O O O O Hf Hf O O Hf Hf P O O P O O P O O O Dy O O O O O Dy O O Dy P Dy O O", "tags": "000100110111100000111011001101010000010101100100101111111100111110000000112212212121222121111221222222112111122221221122112121122211211112121112111111111111111111111111", "positions_angstrom": [[3.497, 2.172, 6.369], [4.709, 10.22, 8.696], [0.591, 2.062, 8.731], [7.381, 2.545, 9.267], [2.102, 1.363, 6.379], [1.678, 7.81, 5.272], [0.69, 1.885, 10.32], [3.379, 3.658, 11.571], [9.574, 1.588, 8.388], [8.48, 0.656, 10.71], [7.021, 4.007, 9.792], [9.505, 5.049, 11.525], [5.822, 4.046, 10.881], [1.025, 2.388, 5.714], [9.637, 4.157, 6.462], [4.038, 8.484, 5.924], [7.383, 0.137, 8.338], [5.687, 0.768, 6.529], [5.223, 8.202, 10.503], [4.509, 4.777, 11.466], [9.977, 6.353, 10.644], [10.448, 8.305, 9.004], [4.692, 1.012, 9.679], [8.328, 4.496, 10.555], [1.365, 6.654, 7.652], [8.922, 6.267, 8.083], [7.892, 7.823, 9.918], [2.429, 7.948, 9.913], [2.509, 8.99, 6.03], [7.087, 9.345, 11.948], [2.26, 10.498, 5.504], [3.418, 1.189, 10.638], [4.19, 7.248, 8.3], [8.236, 1.189, 9.206], [9.948, 6.637, 5.737], [6.011, 10.142, 7.671], [7.526, 5.428, 6.042], [3.959, 7.387, 9.864], [5.747, 3.474, 6.444], [5.65, 8.626, 16.124], [4.978, 2.168, 6.984], [8.996, 5.306, 13.014], [0.207, 3.964, 11.658], [4.911, 2.234, 8.627], [9.001, 5.64, 6.591], [6.746, 6.801, 12.089], [5.216, 6.1, 6.404], [1.629, 1.094, 7.928], [0.42, 2.366, 11.86], [0.963, 3.523, 8.091], [5.85, 6.499, 13.407], [9.311, 7.167, 9.396], [5.69, 1.361, 13.874], [3.256, 2.113, 11.962], [6.754, 8.032, 11.05], [3.958, 5.925, 10.511], [4.758, 5.401, 12.948], [1.817, 1.925, 12.606], [6.573, 4.87, 8.497], [2.074, 9.091, 7.582], [7.047, 1.271, 13.0], [5.892, 0.86, 10.746], [9.838, 1.668, 12.807], [4.362, 1.762, 13.107], [7.168, 0.412, 11.611], [6.244, 4.941, 6.89], [4.938, 7.596, 6.932], [1.471, 7.997, 8.577], [6.199, 8.6, 7.204], [1.042, 6.544, 6.053], [1.518, 5.007, 5.769], [0.704, 3.779, 6.489], [8.849, 9.052, 20.354], [7.976, 6.884, 17.054], [5.217, 6.497, 22.674], [8.717, 3.974, 22.484], [5.057, 3.834, 20.403], [6.967, 5.382, 22.966], [6.963, 9.261, 24.42], [6.996, 10.165, 20.802], [5.217, 3.972, 22.482], [6.94, 2.54, 20.646], [1.717, 6.496, 22.675], [8.258, 9.909, 18.634], [3.466, 5.382, 22.966], [-0.035, 0.134, 22.952], [6.97, 6.822, 24.486], [8.788, 2.004, 19.029], [8.716, 1.253, 22.666], [5.531, 10.334, 14.42], [8.473, 7.228, 19.713], [3.191, 1.087, 16.97], [3.462, 5.064, 20.952], [3.464, 9.262, 24.424], [3.467, 6.821, 24.489], [8.911, 4.787, 18.736], [5.214, 9.225, 22.47], [3.465, 4.008, 24.435], [8.717, 6.499, 22.664], [3.464, 1.566, 24.48], [8.717, 9.228, 22.468], [5.217, 7.971, 24.056], [5.146, 8.984, 20.266], [1.863, 10.294, 18.891], [1.717, 9.222, 22.47], [7.26, 8.65, 17.298], [8.723, 3.604, 20.369], [3.363, 2.597, 20.575], [5.183, 10.39, 18.826], [-0.034, 5.382, 22.965], [8.717, 7.97, 24.051], [-0.033, 4.008, 24.437], [-0.034, 1.565, 24.482], [0.275, 7.977, 20.117], [1.717, 7.971, 24.057], [1.716, 1.249, 22.664], [6.121, 7.892, 18.897], [1.943, 2.614, 16.612], [8.717, 2.715, 24.064], [5.216, 2.715, 24.062], [0.422, 1.11, 17.07], [0.153, 1.266, 19.076], [6.965, 4.008, 24.438], [1.767, 5.471, 18.842], [1.715, 3.972, 22.481], [3.542, 10.442, 20.824], [2.769, 4.506, 16.819], [3.465, 0.133, 22.95], [-0.038, 6.821, 24.486], [5.216, 1.249, 22.668], [6.898, 1.178, 19.142], [1.786, 3.961, 20.379], [6.966, 1.566, 24.484], [1.927, 9.02, 20.442], [-0.101, 10.434, 20.716], [1.744, 2.617, 18.703], [-0.022, 5.256, 20.775], [-0.035, 9.261, 24.422], [-0.35, 6.371, 19.062], [6.966, 0.136, 22.951], [-0.622, 7.192, 15.032], [6.797, 5.061, 20.629], [3.589, 1.222, 19.053], [1.716, 2.715, 24.06], [7.016, 2.716, 16.192], [8.683, 9.282, 15.917], [0.812, 2.813, 15.113], [-0.492, 8.459, 15.82], [0.109, 8.138, 17.251], [4.391, 5.246, 18.568], [4.877, 9.003, 14.863], [0.099, 2.713, 20.58], [8.352, 2.904, 15.439], [3.48, 7.917, 20.202], [6.787, 5.762, 18.465], [2.991, 7.05, 17.32], [0.486, 9.505, 15.205], [3.42, 9.203, 15.115], [5.073, 7.953, 13.756], [6.644, 6.057, 14.69], [-0.616, 1.281, 14.87], [5.906, 2.43, 15.094], [6.718, 4.002, 16.928], [8.581, 5.394, 15.015], [3.05, 5.644, 17.84], [2.063, 9.503, 16.757], [7.045, 1.444, 17.049], [5.209, 2.448, 18.865]]}, "notes_on_the_results": {"known_limit": "Where our DFT code holds a lanthanide's 4f shell in the core, it uses pslibrary's PAW files with an added f projector. That projector was set by agreement with VASP, so a repeat in VASP isn't wholly independent. "}, "run_times": ["melt and quench of 2 cells with the learned potential PET-MAD, 64 runs (168 atoms): 2,572 to 6,268 s each on 4 vCPUs (AMD EPYC, Intel Xeon).", "r²SCAN relaxation in our DFT code, 128 runs (168 atoms): 143 to 1,090 s each on 16 vCPUs (AMD EPYC, Intel Xeon).", "HSE06 single point in our DFT code, 4 runs (168 atoms): 658 to 1,428 s each on 16 vCPUs (AMD EPYC, Intel Xeon)."]}